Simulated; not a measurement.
{"formula": "CsCd4P3", "space_group": "P4/mmm", "property": "lattice thermal conductivity", "of": {"temperature_K": 600}, "method": {"name": "the phonons' Boltzmann equation with three-phonon, four-phonon and isotope scattering, and wave-like tunnelling between branches, on forces from r²SCAN+rVV10", "program": "The DFT code, phono3py 4.13 and FourPhonon 1.3, with our own scripts for the force constants", "known_error": "In our tests near 300 K, some in PBEsol, crystals that were too anharmonic for this method or had imaginary modes came out at 0.3 to 4 times the measured value."}, "notes": ["The crystal is taken as perfectly ordered, and any mixing of its elements on one kind of site, as in a solid solution, would usually lower the conductivity, and greatly if their masses differ widely.", "Wavevectors q are in the reciprocal axes of the conventional cell."], "caution": "Some of these results are doubtful; see the notes after them.", "values": {"conductivity_W_per_m_K": null}, "structure": {"cell": {"a": 4.41, "c": 10.55}, "sites": [["Cs", "1a", 0, 0, 0], ["Cd", "4i", 0, 0.5, 0.3379], ["P", "1b", 0, 0, 0.5], ["P", "2h", 0.5, 0.5, 0.205]], "relaxed_in": "r²SCAN+rVV10", "starting_structure": "a calculated one, made by putting other elements into a structure from the Materials Project or the Crystallography Open Database and relaxing it with the learned potential PET-OMat"}, "ground_state": {"method": "r²SCAN+rVV10", "program": "dft", "energy_above_hull_meV_per_atom": 4, "magnetic_order": "none"}, "notes_on_the_results": {"notes": ["The conductivity isn't settled, since in displacements as large as thermal motion's at 600 K the cubic forces are 36.9% of the harmonic ones, and we trust force constants of the lattice at rest only up to 30%. The fitted force constants give no imaginary phonon.", "Its phonons' widths are on average 10.4% of their frequencies, where we trust this perturbation theory only up to 8%. The solution itself came to 0.71 W/(m K), as a mean over directions. That and the figures below may be far off, and count as no values. In our tests, crystals that were too anharmonic mostly came out at 0.4 to 0.9 times their measured conductivities, but CuI at 4 times. The force constants were fitted to the forces in 90 randomly displaced supercells, with Born charges found by perturbation theory with r²SCAN.", "By direction, the solution came to 0.89 W/(m K) in the plane of a and b, and 0.37 along c.", "The heat capacity is 1.60 MJ/(m³ K). In displacements as large as classical thermal motion's, the cubic forces are 37% of the harmonic ones. The strongest bonds set that figure, which says little of a loosely held atom. Over all the modes, most of which carry little heat, the phonons' widths are on average 10.4% of their frequencies. Four-phonon collisions make 27% of the scattering of those that carry the heat.", "Half of the heat is carried by phonons below 37 cm⁻¹, and nine tenths below 122, in a spectrum that reaches 278. Half is carried by free paths of over 5.0 nm, in modes that hold 1.7% of the heat capacity. Half is carried by phonons that are faster than 1.6 km/s, and half by those that live longer than 3.9 ps. These medians follow whichever modes still carry the heat, so more scattering can raise them. Those figures are of the mean over directions. In the worst one, half of the heat is carried by modes that hold 0.21% of the heat capacity, and the carriers' velocities have a median component that way of 1.2 km/s, and their lifetimes a median of 8.3 ps. In the best, those are 1.6%, 1.2 km/s and 3.1 ps.", "By frequency, in steps of 25 cm⁻¹ from zero, the shares of the heat are 31, 32, 15, 8, 5, 1, 1, 2 and 1%, with 5% above 225. By branch, counted from the lowest at each wavevector, the first 6 carry 12, 23, 22, 4, 4 and 3%, and the other 18 together 32%.", "These are the 8 modes with the largest shares of the heat on this mesh of 1,125 wavevectors, each with its number of equivalent wavevectors, its frequency, speed and lifetime, and their joint share: branch 3 at q = (1/15, 0, 0), ×4, 20 cm⁻¹, 3.8 km/s, 20 ps, 5.9%; branch 2 at q = (1/15, 0, 1/5), ×8, 16 cm⁻¹, 1.8 km/s, 26 ps, 3.8%; branch 3 at q = (1/15, 1/15, 0), ×4, 26 cm⁻¹, 3.5 km/s, 14 ps, 3.1%; branch 3 at q = (1/15, 0, 1/5), ×8, 25 cm⁻¹, 3.0 km/s, 7.0 ps, 2.8%; branch 2 at q = (1/15, 0, 0), ×4, 10 cm⁻¹, 1.9 km/s, 30 ps, 2.4%; branch 3 at q = (1/15, 1/15, 1/5), ×8, 30 cm⁻¹, 3.0 km/s, 6.7 ps, 2.3%; branch 2 at q = (1/15, 1/15, 0), ×4, 16 cm⁻¹, 2.1 km/s, 23 ps, 2.0%; branch 3 at q = (0, 0, 1/5), ×2, 18 cm⁻¹, 2.8 km/s, 17 ps, 1.8%. The modes nearest Γ also stand for the longer waves that the mesh misses, so their shares, and those of the lowest frequencies, depend on the mesh. The four-phonon rates are sampled at random, so the lifetime and share of a mode that is scattered mostly that way can be far off.", "It would be 35% higher without four-phonon scattering, the same with one isotope of each element, and 1% lower by relaxation times, which treat every collision as resisting the flow. Tunnelling between modes gives 23% of it, or 0.16 W/(m K), which is left out of the shares of the heat above. Our own correction for the longest sound waves, which phono3py's mesh samples poorly, gives 8% of the conductivity. In grains of 100 nm, whose walls scatter every phonon, it is 0.64 W/(m K), or 90% as much. That includes 0.16 W/(m K) of tunnelling, which was calculated again with the walls' scattering added to the modes' widths. Of the heat in those grains, tunnelling aside, half is carried below 40 cm⁻¹ and nine tenths below 155, and the lowest three branches carry 52%. With tunnelling, the conductivity within such a grain is 0.80 W/(m K) along a, 0.80 along b and 0.32 along c. Tunnelling isn't calculated again for the mean values without four-phonon scattering and with one isotope of each element, but is held at 0.16 W/(m K).", "By the fitted force constants, the lowest optical mode at Γ is 44 cm⁻¹, moving the atoms mostly perpendicular to c, with 79% of its kinetic energy on Cs and 19% on Cd; and the lowest mode of the waves that double the cell, at Z, is 21 cm⁻¹, moving the atoms mostly perpendicular to c, with 84% of its kinetic energy on Cd and 16% on P. Under 40 cm⁻¹ the fit can be off by tens of cm⁻¹, and can hide a weak instability. A mode can be low because its atoms are heavy, so these shares needn't show which atom is held most loosely.", "At 600 K its phonons are strongly damped. Heat then also shifts their frequencies, which is left out, and can change the value by a third or more.", "A separate calculation of its harmonic spectrum, by frozen waves, found no imaginary mode at its own wavevectors.", "The remaining notes are on the crystal's structure and ground state.", "At its size, the gap in r²SCAN+rVV10 is typically 20 to 40% too narrow, by our tests, and can be under half the real one."]}, "run_times": {"this_property": ["Drawing of randomly displaced supercells: 1 s on 4 vCPUs (AMD EPYC).", "r²SCAN+rVV10 single point, 62 runs: from 11 s (24 atoms, 12 k-points) to 2.5 min (40 atoms, 2×2×2 k-mesh) on 4 vCPUs, summing to 42 min.", "r²SCAN+rVV10 single point, 32 runs: from 7 s (32 atoms, 2×2×2 k-mesh) to 16 s (40 atoms, 18 k-points) on 16 vCPUs, summing to 5.6 min.", "r²SCAN DFPT permittivity and Born charges with their ground state (8 atoms, 196 k-points, 720-point k-mesh for the density and further k-points of its own for the field's response): 38 s on 16 vCPUs (AMD EPYC).", "phono3py and FourPhonon, phonon Boltzmann transport with three-phonon scattering and randomly sampled four-phonon processes, after a fit of force constants to given forces (8 atoms, 1,125 three-phonon q-points): 2.3 min on 16 vCPUs (AMD EPYC).", "Together these used 5.1 vCPU-hours."]}}